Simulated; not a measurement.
{"material": "amorphous SiO₂/largely crystalline HfO₂ with an oxide layer of 75% Sn and 25% La", "family": "dipole layers between amorphous silica and largely crystalline hafnia", "design": {"dopant": "Sn", "codopant": "La", "share": 25}, "added_cations_1e14_per_cm2": {"La": 1.81, "Sn": 5.44}, "method": "Learned potentials made this structure. NEP89 quenched the two films, and PET-MAD relaxed them, and then, with every mass set to 25 u, melted the middle of the stack at 5000 K, held it at 3200 K for 4.5 ps, cooled it to 1400 K in 9 ps and then to 100 K, and relaxed it. r²SCAN at 500 eV (PAW, Γ point, dipole correction) then relaxed it for up to 12 steps, towards 0.12 eV/Å. Atoms tagged 0 stayed where the potentials put them, and those tagged 2 moved as one body. The undoped stacks' and crystalline oxides' values were calculated beforehand in the DFT code, with the same PAW files. A threshold shift is the vacuum step of a blank, which is the same stack with a layer of HfO₂, less this stack's.", "check_against_measurements": "This method missed its check: for six elements, differences between mean shifts were 0.32 V off, where 0.25 was allowed and predicting no change gives 0.44. That supports a large change's direction, and not its size. The other quantities are unchecked. No measured shift was compared for Sn.", "limits": "There is no silicon channel, gate metal or fixed charge, and the layer was put at the interface by hand. The potentials have no explicit long-range electrostatics. PET-MAD's energies favour large dipoles more than r²SCAN's do, so it probably exaggerates differences between layers. The slab's free faces can set its gap. The melt's height is fixed by an assumed volume for each oxide, which the added thickness mostly repeats.", "note": "This is one small glass. Its step scatters from glass to glass by 0.6 to 1.2 V, depending on the layer, so only the mean of many is a prediction. A state's shares are as the DFT code divides it among the atoms, and another division would give other shares.", "zero_of_the_shifts": "The blank only adds HfO₂ to HfO₂, which should shift nothing, yet its vacuum step lies 0.26 ± 0.05 V from that of the stack with no layer, for an unknown cause. So the zero of these shifts is unsure by about that much, and those from the blank were mostly more negative than the measured ones. This layer's mean shift is negative from the blank and positive from the stack with no layer, so the calculation doesn't show which way it moves a threshold.", "threshold_shift_of_all_cells_V": {"mean": -0.218, "standard_error": 0.074, "cells": 124, "mean_from_the_stack_with_no_layer": 0.048}, "r2SCAN": {"vacuum_step_hafnia_less_silica_eV": 0.037, "slab_gap_eV": 2.76, "highest_filled_state_shares": {"O": 0.96, "Si": 0.0, "Hf": 0.02, "Sn": 0.02, "La": 0.0}, "lowest_empty_state_shares": {"O": 0.59, "Si": 0.03, "Hf": 0.04, "Sn": 0.31, "La": 0.02}, "threshold_shift_V": -1.63, "largest_force_left_eV_per_angstrom": 0.117, "dopants": {"La": {"effective_coordination_number": 3.93, "oxygen_bond_angstrom": 2.339, "share_of_its_oxygens_on_Si": 0.12, "share_of_its_oxygens_on_Hf": 0.5}, "Sn": {"effective_coordination_number": 5.25, "oxygen_bond_angstrom": 2.054, "share_of_its_oxygens_on_Si": 0.27, "share_of_its_oxygens_on_Hf": 0.62}}, "Si_O_Si_bridges": 44, "oxygens_on_one_Si": 8, "O_O_bonds": 0}, "structure_from_the_learned_potentials": {"cell_angstrom": [10.5, 10.5, 29.0], "elements": "O O O Si O O Si O O Si Si Si O O Si Si O Si O Si O Si Si Si O O Si O Si O O O Si Si O O Si O O Si O O Si O O O O O O O O O O Si O Si Si O O Si O O O O O O O O Si O O O O O O O Hf Hf Hf Hf Hf Hf O Hf O Hf O O O O Hf O Hf O O O Hf O O Hf O O O O O O Hf Hf O O O O Hf Hf O O O O O O O O O O Hf O O O O O Hf Hf Hf Hf O Hf O Hf O O O O O Hf Sn O O Sn O O O O O Sn La O O Sn La Sn O Sn O O O O O", "tags": "10010000100000111011110111110010001010000100001011110011000110000111010121122221211111121222112222112211111121212121211121222121221122221212122111111111111111111111111", "positions_angstrom": [[1.766, 10.321, 12.917], [1.394, 6.51, 7.262], [8.62, 4.161, 5.004], [0.556, 6.486, 10.83], [8.257, 10.079, 8.544], [5.277, 7.773, 5.476], [3.845, 8.242, 6.044], [9.301, 0.424, 6.443], [5.07, 8.363, 9.96], [4.896, 7.31, 8.755], [1.675, 0.043, 8.63], [8.517, 4.153, 8.132], [9.757, 8.275, 7.176], [2.667, 0.768, 7.593], [8.476, 9.978, 10.19], [7.091, 2.28, 10.826], [5.766, 2.304, 11.833], [6.628, 7.547, 6.33], [4.353, 5.932, 9.438], [2.744, 0.185, 11.675], [4.084, 2.207, 9.787], [7.494, 7.726, 12.006], [4.367, 3.67, 6.047], [4.694, 8.29, 11.536], [9.919, 9.979, 10.904], [10.002, 5.34, 11.36], [8.471, 4.974, 11.042], [0.754, 7.644, 11.906], [2.022, 5.938, 5.879], [6.277, 7.185, 7.897], [7.806, 8.559, 10.655], [3.202, 4.806, 5.913], [3.911, 0.792, 6.582], [8.727, 9.536, 7.094], [6.548, 2.616, 9.342], [3.847, 7.892, 7.648], [10.054, 1.156, 14.984], [3.892, 2.138, 5.624], [4.679, 3.568, 7.636], [0.535, 7.675, 7.982], [0.061, 2.708, 6.173], [8.065, 3.427, 11.453], [7.195, 4.681, 5.675], [7.486, 8.92, 6.262], [1.434, 8.998, 8.226], [0.747, 5.16, 5.162], [9.495, 0.335, 13.679], [3.81, 9.864, 5.802], [0.041, 7.076, 9.405], [7.648, 0.764, 10.88], [6.007, 8.184, 12.467], [3.23, 1.705, 12.144], [7.202, 4.192, 7.213], [10.064, 4.243, 5.824], [7.531, 6.114, 11.734], [3.512, 5.683, 10.82], [5.148, 2.332, 8.565], [7.341, 6.294, 5.614], [0.371, 0.977, 8.429], [4.241, 2.684, 11.324], [2.178, 0.119, 10.179], [2.702, 7.331, 5.29], [9.688, 4.899, 7.275], [8.979, 2.593, 8.249], [5.714, 4.137, 5.197], [1.933, 5.652, 10.563], [3.964, 4.261, 11.487], [8.234, 4.989, 9.457], [9.943, 1.676, 7.297], [3.834, 6.941, 11.8], [5.21, 1.019, 7.578], [4.013, 9.706, 11.856], [9.935, 0.856, 23.996], [10.046, 7.149, 19.691], [6.301, 7.195, 20.177], [1.186, 3.25, 21.98], [2.938, 4.667, 22.461], [1.186, 2.004, 23.567], [8.191, 7.249, 23.571], [1.245, 8.435, 16.322], [6.438, 4.668, 22.46], [8.33, 3.051, 19.867], [3.497, 2.566, 15.271], [8.155, 8.183, 19.873], [1.338, 4.084, 18.11], [1.21, 8.421, 19.929], [6.641, 4.39, 20.245], [8.197, 8.498, 21.988], [9.619, 7.682, 16.71], [1.187, 5.777, 22.18], [9.938, 9.913, 22.474], [1.189, 8.499, 21.987], [1.248, 3.112, 19.891], [6.483, 4.7, 16.908], [9.941, 8.545, 23.95], [2.937, 8.547, 23.944], [8.187, 2.002, 23.566], [2.935, 3.3, 23.936], [8.047, 1.77, 17.991], [4.624, 2.795, 19.905], [9.936, 3.298, 23.941], [4.686, 0.529, 22.177], [10.152, 1.821, 19.526], [8.946, 2.351, 15.043], [10.123, 0.41, 16.416], [0.147, 8.578, 14.631], [4.602, 8.378, 19.77], [9.804, 6.025, 17.906], [4.689, 5.781, 22.172], [0.853, 9.356, 18.196], [6.434, 3.298, 23.932], [2.812, 4.521, 20.315], [2.935, 9.915, 22.47], [2.935, 5.6, 18.457], [2.942, 6.104, 23.989], [9.686, 4.807, 16.138], [8.189, 0.525, 22.181], [6.45, 7.703, 15.638], [5.074, 9.477, 17.965], [2.961, 9.574, 20.366], [2.936, 0.859, 23.992], [9.9, 9.664, 20.334], [1.185, 0.527, 22.183], [4.684, 3.255, 21.977], [6.436, 9.916, 22.469], [6.313, 9.705, 20.273], [6.438, 6.105, 23.988], [4.707, 10.3, 14.818], [8.193, 3.25, 21.979], [8.189, 5.778, 22.177], [9.806, 0.207, 18.39], [6.454, 0.483, 18.593], [4.685, 2.005, 23.561], [4.69, 7.251, 23.567], [9.938, 6.103, 23.993], [9.938, 4.664, 22.465], [6.474, 1.814, 20.115], [1.189, 7.25, 23.572], [2.87, 1.937, 19.834], [6.44, 8.547, 23.941], [7.928, 6.787, 18.343], [4.688, 8.503, 21.985], [6.434, 0.858, 23.99], [8.297, 8.347, 15.361], [10.439, 9.255, 12.762], [9.973, 4.249, 20.427], [5.074, 1.884, 17.943], [2.853, 0.752, 14.809], [3.413, 4.845, 16.475], [6.423, 2.656, 15.494], [4.668, 6.875, 18.174], [3.077, 7.724, 15.758], [8.103, 9.642, 18.427], [6.279, 5.705, 18.706], [6.849, 0.94, 14.104], [1.036, 1.83, 14.735], [2.292, 10.147, 16.249], [8.108, 3.462, 16.517], [1.438, 4.06, 15.756], [4.758, 8.638, 16.133], [1.315, 6.59, 17.473], [4.86, 3.412, 16.579], [4.616, 4.313, 18.6], [8.624, 4.279, 18.328], [7.596, 10.109, 15.63], [2.78, 7.16, 19.764], [8.481, 8.194, 13.213]]}, "structure_after_r2SCAN": {"cell_angstrom": [10.5, 10.5, 29.0], "elements": "O O O Si O O Si O O Si Si Si O O Si Si O Si O Si O Si Si Si O O Si O Si O O O Si Si O O Si O O Si O O Si O O O O O O O O O O Si O Si Si O O Si O O O O O O O O Si O O O O O O O Hf Hf Hf Hf Hf Hf O Hf O Hf O O O O Hf O Hf O O O Hf O O Hf O O O O O O Hf Hf O O O O Hf Hf O O O O O O O O O O Hf O O O O O Hf Hf Hf Hf O Hf O Hf O O O O O Hf Sn O O Sn O O O O O Sn La O O Sn La Sn O Sn O O O O O", "tags": "10010000100000111011110111110010001010000100001011110011000110000111010121122221211111121222112222112211111121212121211121222121221122221212122111111111111111111111111", "positions_angstrom": [[1.695, 10.293, 12.879], [1.394, 6.51, 7.262], [8.62, 4.161, 5.004], [0.525, 6.476, 10.819], [8.257, 10.079, 8.544], [5.277, 7.773, 5.476], [3.845, 8.242, 6.044], [9.301, 0.424, 6.443], [5.023, 8.375, 9.95], [4.896, 7.31, 8.755], [1.675, 0.043, 8.63], [8.517, 4.153, 8.132], [9.757, 8.275, 7.176], [2.667, 0.768, 7.593], [8.43, 9.948, 10.177], [7.07, 2.251, 10.826], [5.73, 2.294, 11.802], [6.628, 7.547, 6.33], [4.334, 5.935, 9.428], [2.696, 0.183, 11.673], [4.064, 2.215, 9.759], [7.415, 7.675, 11.931], [4.367, 3.67, 6.047], [4.63, 8.293, 11.522], [9.888, 9.924, 10.835], [9.944, 5.363, 11.378], [8.425, 4.954, 11.033], [0.744, 7.639, 11.876], [2.022, 5.938, 5.879], [6.277, 7.185, 7.897], [7.748, 8.519, 10.591], [3.202, 4.806, 5.913], [3.911, 0.792, 6.582], [8.727, 9.536, 7.094], [6.548, 2.608, 9.336], [3.847, 7.892, 7.648], [9.804, 1.124, 14.833], [3.892, 2.138, 5.624], [4.679, 3.568, 7.636], [0.535, 7.675, 7.982], [0.061, 2.708, 6.173], [8.054, 3.401, 11.423], [7.195, 4.681, 5.675], [7.486, 8.92, 6.262], [1.434, 8.998, 8.226], [0.747, 5.16, 5.162], [9.322, 0.285, 13.513], [3.81, 9.864, 5.802], [0.024, 7.052, 9.384], [7.596, 0.725, 10.868], [5.958, 8.187, 12.427], [3.186, 1.7, 12.096], [7.202, 4.192, 7.213], [10.064, 4.243, 5.824], [7.411, 6.064, 11.659], [3.476, 5.674, 10.8], [5.148, 2.332, 8.565], [7.341, 6.294, 5.614], [0.371, 0.977, 8.429], [4.203, 2.676, 11.303], [2.161, 0.108, 10.168], [2.702, 7.331, 5.29], [9.688, 4.899, 7.275], [8.979, 2.593, 8.249], [5.714, 4.137, 5.197], [1.893, 5.622, 10.552], [3.932, 4.256, 11.468], [8.234, 4.992, 9.443], [9.943, 1.676, 7.297], [3.777, 6.941, 11.775], [5.21, 1.019, 7.578], [3.982, 9.72, 11.848], [9.613, 0.82, 23.804], [9.771, 7.098, 19.52], [5.963, 7.148, 19.936], [0.864, 3.214, 21.788], [2.616, 4.631, 22.27], [0.864, 1.968, 23.376], [7.869, 7.213, 23.379], [1.002, 8.351, 16.222], [6.116, 4.632, 22.269], [8.009, 2.989, 19.69], [3.258, 2.467, 15.103], [7.874, 8.117, 19.696], [0.963, 4.076, 17.94], [0.92, 8.381, 19.759], [6.33, 4.354, 20.032], [7.875, 8.462, 21.797], [9.386, 7.559, 16.594], [0.865, 5.741, 21.989], [9.616, 9.877, 22.282], [0.867, 8.463, 21.796], [0.924, 3.068, 19.716], [6.187, 4.639, 16.686], [9.619, 8.509, 23.759], [2.615, 8.511, 23.752], [7.865, 1.966, 23.374], [2.613, 3.264, 23.745], [7.735, 1.676, 17.812], [4.313, 2.771, 19.724], [9.614, 3.262, 23.75], [4.364, 0.493, 21.986], [9.834, 1.78, 19.369], [8.672, 2.297, 14.842], [9.852, 0.429, 16.283], [-0.032, 8.536, 14.543], [4.301, 8.362, 19.593], [9.552, 5.88, 17.812], [4.367, 5.745, 21.981], [0.497, 9.286, 18.042], [6.112, 3.262, 23.74], [2.491, 4.495, 20.111], [2.613, 9.879, 22.278], [2.615, 5.53, 18.247], [2.62, 6.068, 23.798], [9.362, 4.761, 15.937], [7.867, 0.489, 21.99], [6.231, 7.548, 15.488], [4.795, 9.433, 17.814], [2.649, 9.536, 20.176], [2.614, 0.823, 23.801], [9.578, 9.612, 20.153], [0.863, 0.491, 21.991], [4.362, 3.219, 21.786], [6.114, 9.88, 22.278], [5.999, 9.67, 20.108], [6.116, 6.069, 23.797], [4.471, 10.134, 14.805], [7.871, 3.214, 21.788], [7.867, 5.742, 21.986], [9.479, 0.162, 18.224], [6.149, 0.428, 18.431], [4.363, 1.969, 23.37], [4.368, 7.215, 23.376], [9.616, 6.067, 23.802], [9.616, 4.629, 22.274], [6.16, 1.778, 19.942], [0.867, 7.214, 23.38], [2.559, 1.922, 19.63], [6.118, 8.511, 23.75], [7.674, 6.669, 18.2], [4.366, 8.467, 21.794], [6.112, 0.822, 23.798], [8.087, 8.171, 15.251], [10.348, 9.231, 12.707], [9.642, 4.247, 20.21], [4.76, 1.841, 17.774], [2.635, 0.627, 14.815], [3.096, 4.746, 16.282], [6.143, 2.543, 15.342], [4.4, 6.882, 17.834], [2.793, 7.666, 15.556], [7.788, 9.558, 18.252], [5.977, 5.659, 18.483], [6.531, 0.755, 14.028], [0.804, 1.764, 14.607], [2.01, 10.098, 16.269], [7.815, 3.388, 16.313], [1.101, 4.0, 15.539], [4.524, 8.364, 16.098], [1.04, 6.496, 17.279], [4.577, 3.345, 16.402], [4.322, 4.298, 18.406], [8.328, 4.155, 18.112], [7.443, 9.952, 15.46], [2.517, 7.142, 19.487], [8.421, 8.075, 13.119]]}, "run_times": ["melt and quench of 2 cells with the learned potential PET-MAD, 64 runs (167 atoms): 2,199 to 6,487 s each on 4 vCPUs (AMD EPYC, Intel Xeon).", "r²SCAN relaxation, 127 runs (167 atoms): 126 to 1,233 s each on 16 vCPUs (AMD EPYC, Intel Xeon).", "HSE06 single point, 4 runs (167 atoms): 661 to 1,401 s each on 16 vCPUs (AMD EPYC, Intel Xeon)."]}